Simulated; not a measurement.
{"formula": "RbY(SeO3)Cl2", "space_group": "P-1", "property": "elastic stiffness", "method": {"name": "r²SCAN, from the stresses under strains of about 1% with the atoms relaxed, at 0 K", "program": "dft", "known_error": "In our tests of r²SCAN on semiconductors and insulators without moments, the bulk modulus was typically 6% from the measured one (167 crystals), and the shear modulus 4%, mostly too high (57)."}, "notes": ["The constants are the independent ones, in Voigt's notation, with x along a and y in the plane of a and b.", "The first three moduli are a polycrystal's, as Hill's means of Reuss's and Voigt's bounds, and they give the sound speeds and the Debye temperature. The hydrostatic bulk modulus is a single crystal's, in the limit of zero pressure. The minimum conductivity is Cahill's estimate of what vibrations alone would carry in the same solid fully disordered, at high temperature, and isn't the crystal's.", "An elastically stable crystal can still have unstable vibrations.", "The remaining notes are on the crystal's structure and ground state.", "The gap in r²SCAN is typically 20 to 30% too narrow, by our tests."], "caution": "Some of these results are doubtful; see the notes after them.", "structure": {"cell": {"a": 6.585, "b": 6.991, "c": 8.833, "alpha": 80.98, "beta": 74.71, "gamma": 88.88}, "sites": [["Rb", "2i", 0.2349, 0.2188, 0.3847], ["Y", "2i", 0.1399, 0.7529, 0.9804], ["Se", "2i", 0.3689, 0.2601, 0.9117], ["Cl", "2i", 0.1048, 0.6875, 0.2889], ["Cl", "2i", 0.2438, 0.8293, 0.6654], ["O", "2i", 0.1829, 0.0765, 0.985], ["O", "2i", 0.1858, 0.4301, 0.9708], ["O", "2i", 0.4969, 0.7592, 0.9499]], "relaxed_in": "r²SCAN", "starting_structure": "a calculated one from the Materials Cloud three-dimensional crystals database, as copied in the data set Massive Atomic Diversity"}, "values": {"bulk_modulus_GPa": 28.5, "shear_modulus_GPa": 13.2, "young_modulus_GPa": 34.4, "poisson_ratio": 0.3, "elastically_stable": true, "elastic_constants_GPa": {"C11": 95.3, "C12": 23.4, "C13": 10.3, "C22": 99.0, "C23": 7.4, "C33": 29.5, "C44": 5.0, "C55": 8.5, "C66": 14.1, "C14": -0.1, "C15": 2.2, "C16": 1.6, "C24": -6.3, "C25": 0.3, "C26": 1.2, "C34": -0.2, "C35": -2.1, "C36": -0.5, "C45": -0.7, "C46": 3.3, "C56": -0.7}, "density_g_per_cm3": 3.19, "hydrostatic_bulk_modulus_GPa": 23.0, "bulk_modulus_bounds_GPa": [23.0, 34.0], "shear_modulus_bounds_GPa": [8.8, 17.7], "universal_anisotropy_index": 5.5, "bulk_over_shear_modulus": 2.15, "young_moduli_along_x_y_z_GPa": [85.8, 82.4, 27.4], "linear_compressibilities_along_x_y_z_per_TPa": [5.25, 7.45, 30.7], "longitudinal_sound_speed_km_per_s": 3.8, "transverse_sound_speed_km_per_s": 2.04, "mean_sound_speed_km_per_s": 2.28, "debye_temperature_K": 234, "minimum_lattice_thermal_conductivity_W_per_m_K": 0.52}, "ground_state": {"method": "r²SCAN", "program": "dft", "energy_above_hull_meV_per_atom": 0, "magnetic_order": "none"}, "notes_on_the_results": {"notes": ["The crystal is so anisotropic that its polycrystal's moduli are only a rough guide."]}, "run_times": {"this_property": ["r²SCAN relaxation in a fixed cell for the elastic constants, 13 runs (16 atoms, 54 k-points): from 15 s (3 steps) to 38 s (5 steps) on 16 vCPUs (AMD EPYC), summing to 5.5 min."]}}